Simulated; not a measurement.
{"subject": "a clean grain boundary", "material": "Cu (fcc)", "boundary": "Σ3 (44-5)/(-2-27)[1-10] asymmetric tilt boundary", "method": "Plane-wave PAW DFT in our DFT code, at 0 K, without vibrations or spin–orbit coupling. The cell is a periodic bicrystal of 131 atoms, with two equivalent boundaries about 16 Å apart. r²SCAN relaxed its atoms (to 0.01 eV/Å, from a shaken start in place of the program's test for saddles) and its third vector, with the other two held at r²SCAN's bulk lattice. The boundary's energy is the bicrystal's excess over the perfect crystal, on the same k-points in the plane. The work of separation is the energy to part one boundary into two faces in the same repeat, so it has no plastic work and no larger reconstruction. The faces are as the cut leaves them, and may keep part of the boundary. r²SCAN relaxed the faces on a coarser mesh, and their energy is on the bicrystal's. The values in PBEsol and RPBE are single points on r²SCAN's structures, scaled evenly to each method's own bulk volume. The bicrystal's mesh has 72 k-points, a Gaussian smearing of 0.15 eV is extrapolated to none, and the smooth cutoff's middle is 450 eV in r²SCAN, 450 eV in PBEsol and 450 eV in RPBE. The search for lower electronic states was on for these energies.", "search": "Potentials only proposed the structures. 2,719 trials, many with annealing, varied the grains' slide and the boundary's number of atoms, in one coincidence cell alone. Most ran on the learned potential NEP89, and the learned potential PET-MAD ranked the best. The first two searches, which were independent, ended on the same energy. r²SCAN relaxed 3 candidates, and this is the lowest that ended soundly, or the simplest within 0.003 J/m² plus 0.7% of it. The cut is the weakest that the potential found among 97 flat and wavy ones, with the two weakest compared in r²SCAN.", "lab_check": "This sort missed its lab check, of clean boundaries in metals. The median of three of our higher-energy boundaries stood for a polycrystal. The energies were measured hot, and ours are at 0 K. Works of separation are unchecked.", "our_tests": "These are of samples from all our crystals. Of 62 boundaries searched again, about three times as long and from other seeds, 4 fell by 3 to 5% in energy and no other by over 1%. In 30, grains 1.7 times as thick changed the energy by 1.3% on average (at most 6.5%), and the excess volume by 0.03 Å (10% of its mean). Relaxing 13 again, with no symmetry and the program's own tolerances and test for saddles, left 12 within 0.5%, while one grain of the other transformed. On six, VASP's r²SCAN was within 3% of our DFT code's in the work of separation, and in the energy within 4%, or 0.003 J/m² for a twin of 0.02.", "geometry": {"disorientation_deg": 60.0, "lower_grain's_directions": {"x": "[1-10]", "y": "[-5-5-8]"}, "r²SCAN_lattice_constants_A": [3.576, 3.576, 3.576], "in_series": ["the misorientation of the (111) twin, on other planes through [1-10], at 76.7° (the plane's inclination to (111))"]}, "boundary_energy_J_m2": {"r²SCAN": 0.683, "PBEsol": 0.704, "RPBE": 0.553}, "work_of_separation_J_m2": {"r²SCAN": 2.85, "PBEsol": 3.0, "RPBE": 2.0}, "agreement": "The methods agree on the sign of the boundary's energy, and span 22% of r²SCAN's value. The methods agree on the sign of the work of separation, and span 35% of r²SCAN's value.", "r²SCAN_form": {"about": "A bond joins atoms within 3.05 Å. An atom is disturbed if its nearest shells, of twelve or more atoms, lie, as a root mean square, over a tenth of the shortest bond from their places in either grain. A hole's radius is the distance from its middle to the nearest nucleus. Counts are for one boundary.", "excess_volume_A3_per_A2": 0.22, "repeat_in_coincidence_cells": 1, "repeat's_area_A2": 48.3, "the_boundary's_plane_is": "no mirror or glide plane", "disturbed_atoms_per_nm2": 62.2, "net_bonds_missing_per_nm2": 6.2, "bonds_cut_in_separation_per_nm2": 55.9, "shortest_distances_A": {"bicrystal": {"Cu–Cu": 2.38}, "bulk": {"Cu–Cu": 2.53}}, "roomiest_hole's_radius_A": {"bicrystal": 1.92, "bulk": 1.79}}, "r²SCAN_sites": {"about": "The 12 most disturbed of the boundary's unlike sites, and then the bulk's.", "columns": ["element", "height_over_the_boundary_A", "in_each_repeat", "bonds", "shortest_bond_A", "mean_bond_A", "voronoi_volume_A3", "bader_charge_e"], "rows": [["Cu", -0.2, 1, 11, 2.38, 2.53, 11.9, 0.0], ["Cu", 0.52, 1, 11, 2.4, 2.54, 12.0, 0.01], ["Cu", 1.22, 1, 11, 2.42, 2.53, 12.0, 0.01], ["Cu", -0.04, 1, 12, 2.42, 2.54, 11.5, -0.02], ["Cu", 1.32, 1, 11, 2.43, 2.51, 11.7, -0.01], ["Cu", 0.67, 1, 12, 2.44, 2.54, 11.6, -0.02], ["Cu", -0.76, 1, 12, 2.4, 2.52, 11.2, -0.03], ["Cu", 2.03, 1, 11, 2.43, 2.5, 11.5, -0.02], ["Cu", -0.19, 1, 12, 2.49, 2.57, 12.0, 0.02], ["Cu", 2.74, 1, 11, 2.44, 2.5, 11.5, -0.02], ["Cu", -0.88, 1, 12, 2.51, 2.59, 12.2, 0.02], ["Cu", 2.18, 1, 11, 2.38, 2.53, 11.9, 0.0], ["Cu", "bulk", null, 12, 2.53, 2.53, 11.4, 0.0]]}, "r²SCAN_other_forms": [{"repeat_in_coincidence_cells": 1, "boundary_energy_J_m2": 0.694, "excess_volume_A3_per_A2": 0.22}, {"repeat_in_coincidence_cells": 1, "boundary_energy_J_m2": 0.704, "excess_volume_A3_per_A2": 0.2}], "r²SCAN_structure": {"about": "The relaxed bicrystal, in Cartesian Å. One boundary lies at z = 15.73, and the other at about 0.", "cell": [[2.528, 0.0, 0.0], [0.0, 19.089, 0.0], [-1.264, -3.358, 31.456]], "atoms": ["Cu 1.90 10.60 0.12", "Cu 1.90 6.36 0.13", "Cu 0.63 8.49 0.69", "Cu 0.63 16.98 0.81", "Cu 0.63 12.71 0.85", "Cu 1.90 14.86 1.35", "Cu 1.90 0.00 1.55", "Cu 1.90 4.28 1.56", "Cu 0.63 2.15 2.04", "Cu 0.63 6.38 2.27", "Cu 0.63 10.67 2.42", "Cu 1.90 8.53 2.74", "Cu 1.90 12.82 2.99", "Cu 1.90 17.11 3.14", "Cu 0.63 14.97 3.40", "Cu 0.63 0.18 3.70", "Cu 0.63 4.48 3.91", "Cu 1.90 2.34 4.08", "Cu 1.90 6.66 4.42", "Cu 1.90 10.99 4.71", "Cu 0.63 8.85 4.76", "Cu 0.63 13.17 5.15", "Cu 1.90 15.36 5.43", "Cu 0.63 17.50 5.44", "Cu 1.90 0.59 5.86", "Cu 0.63 2.78 6.11", "Cu 1.90 4.93 6.18", "Cu 0.63 7.12 6.57", "Cu 1.90 9.31 6.80", "Cu 0.63 11.47 6.93", "Cu 1.90 13.66 7.30", "Cu 0.63 15.83 7.49", "Cu 1.90 17.99 7.65", "Cu 0.63 1.10 8.01", "Cu 1.90 3.26 8.18", "Cu 0.63 5.43 8.36", "Cu 1.90 7.62 8.73", "Cu 0.63 9.78 8.86", "Cu 1.90 11.97 9.09", "Cu 0.63 14.16 9.48", "Cu 1.90 16.31 9.55", "Cu 0.63 -0.59 9.80", "Cu 1.90 1.59 10.22", "Cu 0.63 3.73 10.23", "Cu 1.90 5.92 10.51", "Cu 1.90 10.24 10.90", "Cu 0.63 8.09 10.95", "Cu 0.63 12.43 11.24", "Cu 0.63 16.75 11.58", "Cu 1.90 14.61 11.75", "Cu 1.90 -0.18 11.96", "Cu 1.90 4.12 12.26", "Cu 0.63 1.98 12.52", "Cu 0.63 6.27 12.67", "Cu 0.63 10.56 12.93", "Cu 1.90 8.41 13.24", "Cu 1.90 12.71 13.39", "Cu 1.90 16.94 13.62", "Cu 0.63 14.81 14.11", "Cu 0.63 0.00 14.11", "Cu 0.63 4.23 14.31", "Cu 1.90 6.38 14.81", "Cu 1.90 2.11 14.85", "Cu 1.90 10.60 14.97", "Cu 0.63 12.72 15.53", "Cu 0.63 8.49 15.54", "Cu 0.63 16.90 15.69", "Cu -0.63 0.03 16.25", "Cu -0.63 4.24 16.39", "Cu -0.63 14.78 16.49", "Cu 0.63 6.45 16.95", "Cu 0.63 10.58 17.05", "Cu 0.63 2.13 17.20", "Cu -0.63 17.11 17.76", "Cu -0.63 8.54 17.89", "Cu 0.63 12.93 17.91", "Cu 0.63 4.50 18.47", "Cu -0.63 0.36 18.63", "Cu 0.63 15.23 18.76", "Cu -0.63 11.06 19.09", "Cu 0.63 6.84 19.33", "Cu -0.63 2.64 19.49", "Cu 0.63 -1.49 19.83", "Cu -0.63 13.40 20.02", "Cu 0.63 9.17 20.13", "Cu -0.63 5.02 20.55", "Cu 0.63 0.84 20.75", "Cu -0.63 15.73 20.92", "Cu 0.63 11.54 21.19", "Cu -0.63 7.37 21.44", "Cu 0.63 3.17 21.66", "Cu -0.63 -1.00 21.94", "Cu 0.63 13.89 22.13", "Cu -0.63 9.69 22.31", "Cu 0.63 5.53 22.66", "Cu -0.63 1.34 22.87", "Cu 0.63 16.23 23.06", "Cu -0.63 12.05 23.31", "Cu 0.63 7.87 23.56", "Cu -0.63 3.69 23.80", "Cu 0.63 -0.50 24.06", "Cu -0.63 14.39 24.25", "Cu 0.63 10.20 24.46", "Cu -0.63 6.04 24.81", "Cu 0.63 1.84 24.99", "Cu -0.63 -2.35 25.18", "Cu 0.63 12.56 25.46", "Cu -0.63 8.36 25.68", "Cu 0.63 4.19 25.93", "Cu -0.63 0.00 26.19", "Cu 0.63 14.89 26.36", "Cu -0.63 10.71 26.57", "Cu 0.63 6.56 26.99", "Cu -0.63 2.33 27.10", "Cu 0.63 -1.87 27.29", "Cu -0.63 13.09 27.62", "Cu 0.63 8.89 27.78", "Cu -0.63 4.67 28.03", "Cu 0.63 0.50 28.36", "Cu -0.63 15.37 28.49", "Cu 0.63 11.23 28.65", "Cu 0.63 2.80 29.21", "Cu -0.63 7.19 29.22", "Cu -0.63 -1.38 29.36", "Cu 0.63 13.60 29.92", "Cu 0.63 5.15 30.07", "Cu 0.63 9.28 30.17", "Cu -0.63 0.95 30.63", "Cu -0.63 11.49 30.72", "Cu -0.63 15.70 30.87", "Cu 0.63 -1.17 31.43"]}, "run_times": ["search for the boundary's low forms, on the learned potential NEP89 (in LAMMPS) and the learned potential PET-MAD, 2 runs: 1,521 to 1,635 s each on 16 vCPUs (AMD EPYC).", "r²SCAN relaxation of the bulk, in our DFT code (1 atoms): 13 s on 16 vCPUs (AMD EPYC).", "r²SCAN relaxation of one form of the boundary, with single points of it and of the perfect crystal, in our DFT code, 2 runs (130 to 131 atoms): 471 to 637 s each on 32 vCPUs (AMD EPYC).", "r²SCAN relaxation of one form of the boundary, with single points of it and of the perfect crystal, in our DFT code (129 atoms): 2,047 s on 16 vCPUs (Intel Xeon).", "r²SCAN single points of the bicrystal and the perfect crystal, in our DFT code, 3 runs (129 to 131 atoms): 1,314 to 5,379 s each on 32 vCPUs (AMD EPYC, Intel Xeon).", "search for the weakest cut, on the learned potential PET-MAD (131 atoms): 83 s on 16 vCPUs (Intel Xeon).", "r²SCAN relaxation and single point of the cleaved cell, in our DFT code, 2 runs (131 atoms): 1,054 to 1,090 s each on 32 vCPUs (Intel Xeon).", "PBEsol relaxation of the bulk, in our DFT code (1 atoms): 12 s on 16 vCPUs (AMD EPYC).", "PBEsol single points of the bicrystal and the perfect crystal, in our DFT code (131 atoms): 2,514 s on 32 vCPUs (AMD EPYC).", "PBEsol single point of the cleaved cell, in our DFT code (131 atoms): 618 s on 32 vCPUs (AMD EPYC).", "RPBE relaxation of the bulk, in our DFT code (1 atoms): 13 s on 16 vCPUs (AMD EPYC).", "RPBE single points of the bicrystal and the perfect crystal, in our DFT code (131 atoms): 2,517 s on 32 vCPUs (AMD EPYC).", "RPBE single point of the cleaved cell, in our DFT code (131 atoms): 668 s on 32 vCPUs (AMD EPYC)."]}